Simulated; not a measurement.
{"formula": "ThFe2Al10", "space_group": "Cmcm", "property": "magnetic ordering temperature, exchange couplings and magnons", "method": {"name": "r²SCAN linear response, with a classical Monte Carlo", "program": "The DFT code and UppASD 6.0.2"}, "notes": ["The spins are turned slightly, with all the electrons free to relax, and the energy is mapped on E = −Σ J e·e over pairs of unit vectors, so a positive J favours parallel spins.", "The model leaves out anisotropy, which can hold a collinear order against a small gain.", "The Curie–Weiss temperature is much rougher than an ordering temperature, and can have the wrong sign where couplings compete.", "A coupling's neighbours are the number of such pairs that an atom of its first site has, on average.", "The values leave out spin–orbit coupling.", "The remaining notes are on the crystal's structure and ground state.", "r²SCAN can give a metal moments that are too large, or that the real one lacks, and can choose the wrong order."], "caution": "Some of these results are doubtful; see the notes after them.", "values": {"neel_temperature_K": null, "mean_field_temperature_K": null, "curie_weiss_temperature_K": -335, "model_keeps_the_order": false, "magnon_bandwidth_meV": null, "mean_spins_by_hirshfeld_partitioning_μB": {"Fe": 1.01}, "chief_couplings": [{"pair": "Fe–Fe", "distance_Å": 4.46, "neighbours": 2, "spins": "opposed", "J_meV": -8.0}, {"pair": "Fe–Fe", "distance_Å": 4.49, "neighbours": 2, "spins": "opposed", "J_meV": -5.5}, {"pair": "Fe–Fe", "distance_Å": 6.33, "neighbours": 2, "spins": "parallel", "J_meV": -3.1}, {"pair": "Fe–Fe", "distance_Å": 6.33, "neighbours": 2, "spins": "parallel", "J_meV": -1.8}, {"pair": "Fe–Fe", "distance_Å": 6.78, "neighbours": 2, "spins": "parallel", "J_meV": -4.9}, {"pair": "Fe–Fe", "distance_Å": 6.78, "neighbours": 2, "spins": "parallel", "J_meV": -2.3}, {"pair": "Fe–Fe", "distance_Å": 6.8, "neighbours": 4, "spins": "parallel", "J_meV": -1.2}, {"pair": "Fe–Fe", "distance_Å": 8.13, "neighbours": 4, "spins": "opposed", "J_meV": -2.3}, {"pair": "Fe–Fe", "distance_Å": 8.13, "neighbours": 4, "spins": "opposed", "J_meV": -1.1}, {"pair": "Fe–Fe", "distance_Å": 10.03, "neighbours": 4, "spins": "opposed", "J_meV": -1.3}]}, "structure": {"cell": {"a": 8.911, "b": 10.208, "c": 8.983}, "sites": [["Th", "4c", 0, 0.125, 0.25], ["Fe", "8d", 0.25, 0.25, 0], ["Al", "8e", 0.2283, 0, 0], ["Al", "8f", 0, 0.162, 0.5996], ["Al", "8f", 0, 0.3771, 0.0506], ["Al", "8g", 0.1484, 0.6291, 0.25], ["Al", "8g", 0.2303, 0.3628, 0.25]], "relaxed_in": "r²SCAN", "starting_structure": "a calculated one from the Materials Project"}, "ground_state": {"method": "r²SCAN", "program": "dft", "energy_above_hull_meV_per_atom": 0, "magnetic_order": "antiferromagnetic"}, "notes_on_the_results": {"notes": ["The state that began with all its spins parallel has lost its moments, and lies 9.6 meV per spin above this order in r²SCAN, which is far less than parallel spins do in the model. So its spins don't follow the model, and none of these values can be relied on.", "In this calculation it is a metal. The spins of Fe are given the atoms' own moments, by Hirshfeld's partitioning, since the DFT code's figure for the moment that turns with each is much smaller, or of the other sign. The magnons depend on that choice, and are rough.", "All of one atom's couplings add up to: Fe +22.5 meV. In such a sum each counts as positive where it favours this order. The model fades them out between 12 and 24 Å, and each sum is of the faded ones, though the chief couplings are given whole. Couplings that aren't listed change these sums markedly. In the model, parallel spins lie 55 meV per spin above this order, with the structure held.", "Cooled in UppASD, the model ends in another collinear order, 8.5 meV per spin below this order. That gain is 43.0% of the cooled state's energy. In that state the Fe–Fe pairs at 4.49 Å that are opposed in this order have a mean cosine of +1.00, and the Fe–Fe pairs at 6.78 Å that are parallel in this order have a mean cosine of −1.00.", "In a classical Monte Carlo (UppASD) the cooled state orders at 119 K, against 153 K in mean field. Since that state isn't the collinear order that was calculated, neither of its temperatures is given as a value. Couplings from small turns may not hold so far from the calculated order, so they suggest only that turning some spins would lower it. Moments this small change their size as they turn, which the model leaves out, so the temperatures may be wrong by a factor of two or more.", "The response is on a k-mesh of 216 points, with a smearing of 0.1 eV.", "A metal's distant couplings converge slowly. In our test on 142 metals of up to 16 atoms, by the force theorem, a k-mesh 1.5 times as fine, with the couplings faded out by 36 Å, changed the mean-field temperature by a median 1%. It changed those stiffnesses and magnon speeds that we would give as values by a median 3%, and one in ten by over 14%, and it reversed the order's stability against small turns in 9 of the metals."]}, "run_times": {"this_property": ["r²SCAN single point (26 atoms, 36 k-points, spin-polarised, light settings): 12 s on 16 vCPUs (AMD EPYC).", "r²SCAN single point with exchange couplings (26 atoms, 216 k-points, spin-polarised): 35 min on 16 vCPUs (Intel Xeon).", "UppASD, classical Heisenberg Monte Carlo temperature scan with the model's ground state (4 spins and 1,104 couplings per cell, supercells of some thousands of spins): 8.6 min on 2 vCPUs (AMD EPYC).", "Together these used 9.8 vCPU-hours."]}}